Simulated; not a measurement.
{"formula": "PdAu2Al2", "space_group": "Cmc2_1", "property": "plasma frequency and Fermi velocity", "method": {"name": "r²SCAN", "program": "The DFT code and BoltzTraP2 26.3.1", "known_error": "In our tests on 28 metals, its plasma frequencies missed the measured ones by 13% in the median and were mostly too high, most of all in the magnets Fe and FeSn, at 1.7 and 2.6 times the measured."}, "notes": ["BoltzTraP2 interpolated the bands from 235 irreducible k-points. The sums over the Fermi surface are at 300 K, without spin–orbit coupling. The plasma frequency is Drude's, unscreened. All electrons are taken to have one mean free path λ, which isn't calculated. Correlations that make electrons heavier are left out."], "structure": {"cell": {"a": 4.265, "b": 13.985, "c": 5.374}, "sites": [["Pd", "4a", 0, 0.1325, 0], ["Au", "4a", 0, 0.3279, 0.1648], ["Au", "4a", 0, 0.4641, 0.7464], ["Al", "4a", 0, 0.0579, 0.5352], ["Al", "4a", 0, 0.2798, 0.6766]], "relaxed_in": "r²SCAN", "starting_structure": "a calculated one from the Alexandria database"}, "values": {"plasma_frequency_eV": 5.68, "rms_fermi_velocity_1e5_m_per_s": 8.2, "resistivity_times_mean_free_path_1e-16_ohm_m2": 13.5, "lowest_plasma_frequency_eV": 4.35, "highest_plasma_frequency_eV": 6.4, "resistivity_times_mean_free_path_along_best_axis_1e-16_ohm_m2": 11.5, "resistivity_times_mean_free_path_along_worst_axis_1e-16_ohm_m2": 19.3}, "ground_state": {"method": "r²SCAN", "program": "dft", "energy_above_hull_meV_per_atom": 51, "magnetic_order": "none"}, "notes_on_the_results": {"notes": ["The plasma frequency is 6.40 eV along a, 6.07 along c and 4.35 along b, with a root mean square of 5.68. On their own k-mesh, these sums have 0.29 states per eV and atom at the Fermi level.", "The resistivity times λ is 11.5 × 10⁻¹⁶ Ω m² along a, 12.1 along c and 19.3 along b, with a harmonic mean of 13.5."]}, "run_times": {"this_property": ["r²SCAN single point with band energies, 3 runs (10 atoms, 270 k-points): from 12 s (bands at 99 k-points) to 24 s (bands at 320 k-points) on 16 vCPUs (AMD EPYC), summing to 52 s.", "BoltzTraP2, band interpolation and Boltzmann transport, 2 runs (10 atoms, 6 bands): 8 s (99 irreducible k-points) and 9 s (235 irreducible k-points) on 4 vCPUs (AMD EPYC).", "Together these used 15 vCPU-minutes."]}}